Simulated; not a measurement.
{"compound": "Fe(tmeda)(C6H14N3)2", "formula": "C18H44FeN8", "g_per_mol": 428.5, "ligands_with_charges_guessed_from_their_bond_lengths": {"tmeda": "CN(C)CCN(C)C, bound by 2 N", "C6H14N3": "CC[N-]N=NC(C)(C)C, bound by 2 N"}, "crystal": "The start is a measured structure (at 150 K, Soussi et al., 2017, doi:10.1039/C7DT02755A; COD 7044130). Some of its sites were disordered, and only one of each was kept. As it's used here, it's in Pna2_1 and is made of molecules, with 4 C18H44FeN8 in a primitive cell.", "method": "Plane-wave PAW DFT in VASP 6.6.1, at 520 eV, without spin–orbit coupling. rev-vdW-DF2 relaxed the crystal, with its cell and in its starting symmetry unless a mode at Γ proved clearly unstable, and the free molecule. r²SCAN-D4, r²SCAN+rVV10 and, in all but the dearest crystals, PBE0-D4 are single points on those structures. The compound is taken to stay this crystal and to evaporate whole: melting, other crystal forms, the loss of a ligand and decomposition weren't calculated, so a value doesn't show that it can be sublimed. Each molecule is in a cube that keeps it over 9 Å from its images, with a dipole correction. The crystal's k-mesh is 2×1×1 for its energies, in a primitive cell of 8.9×15.8×17.2 Å, and repeats over at least 10.5 Å for its relaxation. PBE0's exact exchange is cut off at 7 Å in both phases. No larger or smaller molecule was tried in the vapour. Its vibrations weren't calculated, so it has no vapour pressure, and the crystal's stability is untested.", "known_errors": ["In a check against measurements, rev-vdW-DF2 met our marks for enthalpies and temperatures, but missed our mark for changes between like compounds. They're mostly halides, carbonyls, cyclopentadienyls and β-diketonates, with no amide or alkoxide. Some vibrations, single points and gases' shapes were redone after its first scores.", "On 69 measured crystals the enthalpy's mean error was 13% in rev-vdW-DF2, 13% in r²SCAN-D4, 19% in r²SCAN+rVV10 and 11% in PBE0-D4, with biases of +8%, +3%, +17% and +3%. Part of that is the measurements', as two of one compound differ by 13% on average, in the 39 that have several. In rev-vdW-DF2 the change between 92 like pairs was off by 14 kJ/mol (81% of its mean size), with the right sign in 40 of the 53 changes of 10 kJ/mol or more.", "On 29, the kelvins at which a measured pressure is reached were off by 8%, 12%, 8% and 12%, in that order of methods, and the pressures by a mean 1.0, 1.6, 1.0 and 1.7 powers of ten. For the 16 metal-organics, hypothetical packings included, log10 of the calculated pressure over the measured one averaged +1.2, +1.9, +0.1 and +2.4, and 9 M(acac)3's entropies of sublimation were 12 to 20% too high, which r²SCAN+rVV10's high enthalpies offset.", "Hypothetical packings were off by 24% in 25 enthalpies and 15% in 6 temperatures, in rev-vdW-DF2. The worst temperature, ZrBr4's, was off by -44%.", "A second DFT program, our DFT code, repeated 44 early crystals' static energies on the same structures. It differed by a mean 1.5% in r²SCAN+rVV10, but was always lower in rev-vdW-DF2: by 4 to 7% for compounds with carbon, and by up to 18% for halides.", "In small crystals, 680 eV (six tested) or finer grids (five) moved the static energies by 0.6% at most. Another 3 Å on the least vacuum and the mesh's least repeat (eleven) moved them by up to 0.3%, or 2% in SbI3. A larger cell for the vibrations moved six crystals' entropies by up to 1.6%, and their lowest optical modes by up to 7%, but in 39 whose first cell had forces of over 0.04 eV/Å it moved the entropy by up to 6%, and in 17 of those a low mode by 10 to 58%. ", "For a random 30 early molecules of over 35 atoms, a longer search of the gas's shapes, from another seed, gained at most 0.6 kJ/mol (0.3% of the static energy). "], "spin": {"net_unpaired_electrons": "4", "about": "The lowest that was found in r²SCAN, for the molecule in its starting shape. It's held in both phases, with the crystal's molecules parallel.", "others_in_kJ_per_mol_above_it": {"2": 84, "0": 89}}, "sublimation": [{"change": "Fe(tmeda)(C6H14N3)2, crystal → Fe(tmeda)(C6H14N3)2, gas", "static_energy_kJ_per_mol": {"rev-vdW-DF2": 129.2, "r²SCAN-D4": 114.1, "r²SCAN+rVV10": 135.2, "PBE0-D4": 106.2, "range": "29.0 kJ/mol, 24% of their mean size"}, "enthalpy_at_298_K_kJ_per_mol_guessed_as_2RT_less": {"rev-vdW-DF2": 124.2, "r²SCAN-D4": 109.1, "r²SCAN+rVV10": 130.2, "PBE0-D4": 101.2, "range": "29.0 kJ/mol, 25% of their mean size"}}], "parts_of_the_first_static_energy_kJ_per_mol": {"parting_the_rigid_molecules_in_rev-vdW-DF2": 136.4, "their_relaxing_in_the_gas_in_rev-vdW-DF2": -7.2, "the_D4_term_of_r²SCAN-D4": 79.8, "the_D4_term_of_PBE0-D4": 120.2}, "in_rev-vdW-DF2": {"mean_bonds_Å": {"measured": {"Fe–N": 2.185}, "relaxed_crystal": {"Fe–N": 2.186}, "gas": {"Fe–N": 2.182}}, "crystal": {"density_g_per_cm3": 1.177, "short_contacts_between_molecules_Å": {"H···H": 2.13, "C···H": 2.81, "C···C": 3.56}, "space_group": "Pna2_1", "hall_symbol": "P 2c -2n", "cell_Å_and_degrees": [17.23, 8.877, 15.814, 90.0, 90.0, 90.0], "fractional_sites": "Fe 0.8999 0.4172 0.4994; N 0.9222 0.4499 0.6609; N 0.9188 0.6634 0.4155; N 0.9598 0.3547 0.6119; N 0.8550 0.5821 0.4160; N 0.8678 0.5162 0.6167; N 0.9748 0.5878 0.4519; N 0.7969 0.2492 0.5024; N 0.9400 0.2375 0.4045; C 0.0059 0.1148 0.6757; C 0.7675 0.5891 0.2912; C 0.7769 0.7225 0.6021; C 0.7599 0.5335 0.7189; C 0.8689 0.7209 0.7247; C 0.1127 0.5653 0.4800; C 0.0650 0.7732 0.3867; C 0.0357 0.7759 0.5433; C 0.0236 0.2798 0.6555; C 0.7898 0.6584 0.3763; C 0.8194 0.6223 0.6659; C 0.0465 0.6766 0.4645; C 0.7994 0.1642 0.5823; C 0.7224 0.3294 0.4969; C 0.0217 0.1986 0.4204; C 0.9326 0.2985 0.3181; C 0.8060 0.1485 0.4288; C 0.8902 0.1034 0.4163; H 0.0561 0.0606 0.7065; H 0.9927 0.0510 0.6177; H 0.9555 0.1059 0.7183; H 0.7146 0.6425 0.2660; H 0.8148 0.6031 0.2448; H 0.7559 0.4675 0.2978; H 0.7397 0.8045 0.6354; H 0.8188 0.7838 0.5623; H 0.7399 0.6546 0.5601; H 0.7191 0.6109 0.7505; H 0.7897 0.4654 0.7674; H 0.7254 0.4570 0.6790; H 0.8318 0.8013 0.7594; H 0.9002 0.6506 0.7705; H 0.9118 0.7856 0.6879; H 0.1663 0.6260 0.4969; H 0.0977 0.4880 0.5321; H 0.1243 0.4987 0.4225; H 0.1177 0.8407 0.3980; H 0.0167 0.8499 0.3725; H 0.0747 0.7011 0.3308; H 0.0877 0.8453 0.5557; H 0.0240 0.7054 0.5993; H 0.9855 0.8510 0.5339; H 0.0760 0.2854 0.6150; H 0.0368 0.3415 0.7146; H 0.8043 0.7790 0.3679; H 0.7395 0.6529 0.4196; H 0.8532 0.0983 0.5866; H 0.7988 0.2443 0.6352; H 0.7490 0.0871 0.5876; H 0.7195 0.3932 0.4374; H 0.7175 0.4087 0.5499; H 0.6730 0.2497 0.4994; H 0.0569 0.3009 0.4143; H 0.0279 0.1538 0.4849; H 0.0429 0.1133 0.3747; H 0.9676 0.4015 0.3127; H 0.9527 0.2150 0.2707; H 0.8720 0.3283 0.3049; H 0.7694 0.0463 0.4352; H 0.7847 0.2101 0.3730; H 0.9114 0.0418 0.4722; H 0.8954 0.0246 0.3621"}, "gas": {"Fe(tmeda)(C6H14N3)2": {"search": "The learned potential OrbMol-v2 relaxed 40 shaken starts, with any groups turned, and no other isomer tried. DFT relaxed the shape that it has in the crystal's start, and the potential's lowest. They ended within 0.3 kJ/mol.", "ligand_atoms_at_bonding_distance": "Fe has 6 N", "dipole_D_in_r²SCAN": 5.62, "structure_Å": "Fe -0.307 -0.099 -0.034; N 1.631 -1.762 0.241; N 0.320 2.392 -0.022; N 0.751 -1.791 -0.741; N -0.590 1.843 0.759; N 1.261 -0.875 1.125; N 0.717 1.513 -0.903; N -1.979 -1.237 1.128; N -2.054 -0.065 -1.579; C 0.228 -3.947 -1.872; C -2.476 3.221 1.621; C 1.776 0.546 3.007; C 2.072 -1.949 3.188; C 3.645 -0.584 1.779; C 2.322 0.777 -2.549; C 1.150 2.989 -2.828; C 2.902 2.697 -1.047; C 1.128 -2.711 -1.805; C -1.036 2.741 1.815; C 2.194 -0.725 2.264; C 1.770 2.005 -1.821; C -1.671 -2.675 1.165; C -2.062 -0.733 2.506; C -1.554 -0.434 -2.910; C -2.635 1.285 -1.646; C -3.235 -0.971 0.403; C -3.040 -1.054 -1.105; H 0.531 -4.605 -2.702; H -0.827 -3.669 -2.036; H 0.288 -4.520 -0.934; H -2.783 3.879 2.450; H -2.573 3.783 0.679; H -3.182 2.375 1.587; H 2.423 0.708 3.883; H 1.846 1.422 2.344; H 0.734 0.471 3.356; H 2.743 -1.855 4.057; H 2.334 -2.865 2.638; H 1.040 -2.052 3.562; H 4.319 -0.413 2.634; H 3.968 -1.489 1.246; H 3.733 0.271 1.091; H 3.104 1.076 -3.265; H 2.752 0.062 -1.830; H 1.525 0.258 -3.104; H 1.910 3.357 -3.537; H 0.718 3.850 -2.297; H 0.349 2.500 -3.407; H 3.705 3.003 -1.737; H 3.328 2.008 -0.301; H 2.528 3.586 -0.520; H 1.087 -2.174 -2.772; H 2.177 -3.021 -1.650; H -0.355 3.609 1.854; H -0.952 2.218 2.787; H -1.624 -3.084 0.150; H -0.685 -2.816 1.628; H -2.438 -3.227 1.748; H -2.262 0.346 2.496; H -1.102 -0.910 3.009; H -2.865 -1.247 3.074; H -0.795 0.297 -3.221; H -1.089 -1.427 -2.871; H -2.372 -0.443 -3.660; H -1.844 2.000 -1.910; H -3.444 1.328 -2.405; H -3.037 1.580 -0.671; H -4.033 -1.678 0.717; H -3.573 0.040 0.681; H -2.667 -2.054 -1.379; H -4.017 -0.920 -1.617"}}}, "run_times": ["r²SCAN single point on a molecule, to choose its spin, in VASP, 3 runs (71 atoms): 86 to 380 s each on 32 vCPUs (AMD EPYC, Intel Xeon).", "rev-vdW-DF2 relaxation of a crystal and its cell in VASP, 2 runs (284 atoms): 7,024 to 11,117 s each on 32 vCPUs (AMD EPYC, Intel Xeon).", "single points on a crystal, up to r²SCAN+rVV10, in VASP (284 atoms): 2,447 s on 32 vCPUs (Intel Xeon).", "single points on a crystal, up to PBE0, in VASP (284 atoms): 11,478 s on 32 vCPUs (AMD EPYC).", "rev-vdW-DF2 single point on a molecule in its crystal's shape, in VASP (71 atoms): 1,616 s on 32 vCPUs (AMD EPYC).", "a search of a molecule's shapes, with the learned potential OrbMol-v2 (71 atoms): 420 s on 8 vCPUs (AMD EPYC).", "rev-vdW-DF2 relaxation of a molecule in VASP, 2 runs (71 atoms): 2,347 to 3,935 s each on 32 vCPUs (AMD EPYC).", "single points on a molecule, up to r²SCAN+rVV10, in VASP (71 atoms): 3,335 s on 32 vCPUs (AMD EPYC).", "single points on a molecule, up to PBE0, in VASP (71 atoms): 3,582 s on 32 vCPUs (AMD EPYC)."]}